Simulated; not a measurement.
{"formula": "Zr3ZnC", "space_group": "Cmmm", "property": "Bader charges", "method": {"name": "r²SCAN, with Bader's analysis of an all-electron density by linearised augmented plane waves (LAPW), on the structure that was relaxed by PAW", "program": "The DFT code, after a first analysis in the DFT code", "known_error": "LAPW is used since a first analysis by PAW showed a very flat density between the atoms. There a small change of the density can create, remove or multiply the electrons outside the atoms, and the DFT code warns that even a small error or strain can change an atom's charge by over 1 e. We give no figure for LAPW's own error, and these values are for one functional, one volume and one k-mesh, and for its default basis. A larger basis can still change or remove a faint maximum."}, "notes": ["Sites are numbered by element in the order of the structure's list, and are given only where an element's atoms differ by 0.05 e or more.", "A Bader charge is not an oxidation state: in a salt it's usually smaller, and in an alloy it also counts how the atoms share the space.", "Our own script averages the atoms' charges, and gives any maximum of the density on a bond between two like atoms of a non-metal or metalloid to those atoms.", "Electrons between the atoms, as in an electride, count as an atom's unless the density has a maximum there."], "caution": "The crystal's structure or ground state is in some doubt; see the notes after the results.", "values": {"mean_charges_e": {"Zr": 1.25, "Zn": -1.48, "C": -2.28}, "charges_of_unlike_sites_e": {"Zr1": 1.18, "Zr2": 1.29, "Zn1": -1.6, "Zn2": -1.35}, "mean_basin_volumes_Å3": {"Zr": 16.8, "Zn": 25.7, "C": 15.0}}, "structure": {"cell": {"a": 8.91, "b": 12.206, "c": 3.352}, "sites": [["Zr", "4i", 0, 0.3049, 0], ["Zr", "8q", 0.194, 0.1312, 0.5], ["Zn", "2a", 0, 0, 0], ["Zn", "2c", 0.5, 0, 0.5], ["C", "4e", 0.25, 0.25, 0]], "relaxed_in": "r²SCAN", "starting_structure": "a calculated one from the Alexandria database"}, "ground_state": {"method": "r²SCAN", "program": "dft", "energy_above_hull_meV_per_atom": 82, "magnetic_order": "none"}, "notes_on_the_results": {"notes": ["LAPW finds no maxima of the density that belong to no atom, but a small change of the density could create some.", "A run by PAW on the same build, with a cutoff of 700 eV, has no electrons outside the atoms, and the same charges within 0.01 e.", "The remaining notes are on the crystal's structure and ground state.", "The crystal lies 82 meV per atom above another structure of this formula, one from Alexandria in space group Cmcm."]}, "run_times": {"this_property": ["r²SCAN single point with Bader charges (10 atoms, 480 k-points): 64 s on 4 vCPUs (Intel Xeon).", "r²SCAN all-electron LAPW single point with Bader charges (10 atoms, 480 k-points): 4.0 min on 4 vCPUs (Intel Xeon).", "r²SCAN single point with Bader charges (10 atoms, 480 k-points, 700 eV cutoff): 33 s on 4 vCPUs (Intel Xeon).", "Together these used 22 vCPU-minutes."]}}